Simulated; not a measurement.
{"formula": "AgAuGa2Te4", "space_group": "I-4", "property": "dielectric response", "method": {"name": "r²SCAN perturbation theory for the field, and r²SCAN+rVV10 finite displacements for the vibrations, at 0 K", "program": "dft", "known_error": "In our tests against measurements, in r²SCAN, electronic permittivities were typically 5% off (81 crystals)."}, "notes": ["The remaining notes are on the crystal's structure and ground state.", "The ground state's two gaps alone don't show whether spin–orbit coupling has inverted the bands.", "r²SCAN+rVV10 puts Cu's and Ag's filled d levels too high, so such a compound's gap is typically 0.6 to 1.1 eV too narrow, and can close.", "With spin–orbit coupling a gap in r²SCAN+rVV10 is usually too narrow, unless the bands are inverted, so it needn't be nearer the real one than the gap without."], "caution": "Some of these results are doubtful; see the notes after them.", "structure": {"cell": {"a": 6.271, "c": 12.132}, "sites": [["Ag", "2a", 0, 0, 0], ["Au", "2c", 0, 0.5, 0.25], ["Ga", "2b", 0, 0, 0.5], ["Ga", "2d", 0, 0.5, 0.75], ["Te", "8g", 0.2358, 0.2479, 0.6259]], "relaxed_in": "r²SCAN+rVV10", "starting_structure": "a calculated one from the Open Quantum Materials Database"}, "values": {"static_permittivity": null, "electronic_permittivity": null, "ionic_permittivity": null, "refractive_index": null, "principal_refractive_indices": null, "birefringence": null, "reflectance_below_the_gap": null, "electronic_polarisability_Å3_per_formula_unit": null, "static_permittivity_tensor": null, "electronic_permittivity_tensor": null, "born_charges_e": null, "infrared_active_frequencies_cm-1": null, "permittivity_that_each_adds": null, "other_optical_frequencies_cm-1": null, "highest_polar_longitudinal_frequency_cm-1": null}, "ground_state": {"method": "r²SCAN+rVV10", "program": "dft", "energy_above_hull_meV_per_atom": 21, "magnetic_order": "none"}, "notes_on_the_results": {"notes": ["The numbers that follow are only as calculated, and are too unsure to count as results. In r²SCAN+rVV10 the least direct gap is only 0.29 eV, under our limit of 0.3 eV, below which the response to a field may not be converged.", "Electronic permittivity ε∞, with the ions held: 12.51 in the plane of a and b and 12.92 along c, with a mean of 12.65. Well below the gap and above the vibrations, the mean gives a refractive index of 3.557, and the birefringence is 0.057, with the higher index for a field along c. The least direct gap is only 0.29 eV in r²SCAN+rVV10, whose gaps are usually too narrow, so the electronic permittivity and the figures that grow with it may be too large. In our tests r²SCAN's ε∞ was 7% above measurement in GaAs, but 29% in Cu₂O, whose band edge has d states.", "Born charges in e, as means over directions: Ag +1.13, Au +1.58, Ga1 +2.61 (principal values +2.43, +2.43 and +2.98), Ga2 +2.63, Te −1.99 (principal values −2.85, −1.72 and −1.39).", "Static permittivity, with the ions free and the cell held: 15.9 in the plane of a and b and 15.7 along c, with a mean of 15.8. Of the 3.20 that the ions add to the mean permittivity, 0.73 comes from the vibration at 20 cm⁻¹ (kinetic energy 41% Au, 32% Te and 22% Ag), 0.69 from that at 202 cm⁻¹ (75% Ga and 25% Te) and 0.52 from that at 199 cm⁻¹ (56% Ga and 44% Te). The polar vibrations' mean frequency, weighted by what each adds and taken over inverse squares, is 40 cm⁻¹.", "Optical vibrations at Γ, without the longitudinal shift, in cm⁻¹: 20* (×2), 38*, 56*, 62* (×2), 107* (×2), 122*, 130, 136, 138*, 140* (×2), 144, 197* (×2), 199*, 202* (×2), 204*. Those marked * are infrared-active. The lowest optical vibration's kinetic energy is 41% Au, 32% Te and 22% Ag, and the highest one's 74% Ga and 26% Te. With the field that a long polar wave brings, the highest frequency in any direction is 213 cm⁻¹.", "Spin–orbit coupling more than halves the gap in r²SCAN+rVV10, so these values, which leave it out, may be far off."]}, "run_times": {"this_property": ["r²SCAN+rVV10 finite-difference Γ-point phonons with their ground state (8 atoms, 144 k-points): 57 s on 16 vCPUs (AMD EPYC).", "r²SCAN DFPT permittivity and Born charges with their ground state (8 atoms, 144 k-points, further k-points of its own for the field's response): 2.1 min on 16 vCPUs (AMD EPYC).", "Together these used 48 vCPU-minutes."]}}